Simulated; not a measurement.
{"formula": "Ca3Mn3(AsO4)4", "space_group": "P2_1/c", "property": "orbital make-up of the electronic states", "method": {"name": "r²SCAN+U (U = 1.7 eV on Mn), with Löwdin's projections of the states", "program": "our DFT code", "known_error": "In our tests on eleven compounds of Cr to Ni, VASP's U, which acts on other orbitals than our DFT code's, gave the d states 1 to 9 points more of the valence edge, in one made the lowest empty state another band's, and moved the d states' centre up by up to 0.4 eV and the anion's p down by up to 0.6 in the five where those were compared, while another choice of orbitals often changes a share by 10 to 60% of itself."}, "notes": ["Our DFT code projects the states on free atoms' orbitals, made orthogonal by Löwdin's method, and our own script averages over energy, so counts and shares are approximate.", "A shell's centre is the mean energy of the middle 80% of its filled states, over all its element's atoms, and its marks are the means around their 10% and 90% points. Its count includes its share of the bonds, so a formally empty shell has one too.", "What a shell has below the lowest energy that is counted, as in the 2s bands of N, O and F, is left out, so its count can be short.", "Energies are from the valence-band top, and states are counted down to −12 eV, or −17 for As 4s. A shell may have gaps between its marks, so its centre is a mean and needn't be a level. Weight in a distant band can pull a mark far out, and the centre too.", "The U lowers the filled states of the shell that it acts on and raises the empty ones, so these figures depend on its size.", "The shares of the highest filled and the lowest empty state are means over any states that are degenerate with them. Those within 0.3 eV can differ, since a flatter band nearby can outweigh that state.", "The empty d shell of Ca is projected on for the shares, and not for the counts.", "The d shell of Ca is wide enough to take in part of the neighbours' states, so its weight in the filled states can be too high.", "The remaining notes are on the crystal's structure and ground state.", "In our tests on oxides of divalent Mn or Ni, the gap in r²SCAN with a U was mostly too narrow, by up to 1.8 eV.", "r²SCAN+U can choose the wrong magnetic order, or give one to a crystal that really has none."], "caution": "Some of these results are doubtful; see the notes after them.", "structure": {"cell": {"a": 9.104, "b": 5.164, "c": 17.371, "beta": 117.09}, "sites": [["Ca", "2a", 0, 0, 0], ["Ca", "4e", 0.3124, 0.0425, 0.2702], ["Mn", "2d", 0.5, 0, 0.5], ["Mn", "4e", 0.1936, 0.5223, 0.3776], ["As", "4e", 0.0362, 0.5147, 0.1547], ["As", "4e", 0.4377, 0.5098, 0.6008], ["O", "4e", 0.035, 0.6565, 0.6416], ["O", "4e", 0.0893, 0.1476, 0.589], ["O", "4e", 0.1533, 0.5725, 0.8556], ["O", "4e", 0.1808, 0.0533, 0.7569], ["O", "4e", 0.2584, 0.5521, 0.511], ["O", "4e", 0.4198, 0.1959, 0.9134], ["O", "4e", 0.4363, 0.6192, 0.6906], ["O", "4e", 0.4919, 0.7029, 0.8924]], "relaxed_in": "r²SCAN+U (U = 1.7 eV on Mn)", "starting_structure": "a calculated one from the Alexandria database"}, "values": {"filled_shells": {"Mn 3d": {"electrons_per_atom": 5.2, "centre_eV": -2.53, "lower_mark_eV": -4.9, "upper_mark_eV": -0.5}, "As 4s": {"electrons_per_atom": 0.5, "centre_eV": -9.33, "lower_mark_eV": -9.6, "upper_mark_eV": -8.4}, "As 4p": {"electrons_per_atom": 1.2, "centre_eV": -5.74, "lower_mark_eV": -6.5, "upper_mark_eV": -3.5}, "O 2p": {"electrons_per_atom": 5.1, "centre_eV": -3.54, "lower_mark_eV": -6.7, "upper_mark_eV": -1.7}}, "shares_within_0.3_eV_of_the_valence_band_top_percent": {"Mn 3d": 52, "O 2p": 41, "As 4p": 1, "Ca 3d": 1, "the rest": 5}, "shares_within_0.3_eV_of_the_conduction_band_bottom_percent": {"O 2p": 13, "As 4s": 12, "Mn 3d": 4, "As 4p": 1, "the rest": 70}, "shares_of_the_highest_filled_state_percent": {"Mn 3d": 51, "O 2p": 43, "As 4p": 1, "the rest": 4}, "shares_of_the_lowest_empty_state_percent": {"As 4s": 11, "O 2p": 11, "Mn 3d": 3, "the rest": 74}}, "ground_state": {"method": "r²SCAN+U", "program": "our DFT code", "energy_above_hull_meV_per_atom": 5, "magnetic_order": "antiferromagnetic"}, "notes_on_the_results": {"notes": ["The rest of the states lies in shells that aren't named, such as most elements' outer s, or in no orbital, as between the atoms. At the conduction-band bottom it is so large that the named shells are a poor description. Most metals' empty p shells aren't projected on, so their neighbours' counts and shares take in part of that weight."]}, "run_times": {"this_property": ["Our DFT code, r²SCAN+U single point with density of states, 2 runs (104 atoms, 3×3×3 k-mesh, 144-point k-mesh for the density of states, spin-polarised): 48 min to 1.9 h each on 16 vCPUs.", "Of these, the runs added for the analysis of the shells (methods run: r²SCAN+U) used 13 vCPU-hours.", "Of these, the runs added for the analysis of the band edges (methods run: r²SCAN+U) used 30 vCPU-hours.", "A calculation may also rest on runs that weren't added for it."]}}